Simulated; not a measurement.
{"series": "Al(C2H5)3* → Al(C2H5)2* + C2H5* on Al₃Sc(111)", "what_changes": "the layer that covers the face", "about": "These values are gathered from the members' own records, and the series may have further members that aren't given here. A pair of members is compared in the methods that have both. The methods disagree on it if two put it in opposite orders, each by more than any stated margin, and it's otherwise too close to tell if one is within that margin. Signs are counted likewise. A percentage is null where the mean size is within the margin. Agreement between methods doesn't show that they're right.", "quantities": [{"quantity": "the top above the free molecule, in eV", "methods_and_checks": ["Plane-wave PAW DFT. rev-vdW-DF2 made the structures and vibrations, from starts that learned potentials proposed, and r²SCAN+rVV10, optB88-vdW and RPBE are single points on those structures. optB88-vdW is close kin to rev-vdW-DF2, so their agreement shows little. RPBE has no dispersion, so it binds large fragments too weakly, to the slab and to each other. A star marks what is adsorbed. Energies are electronic, with no zero-point energy unless they say so. PET-MAD ran with D3 dispersion. A covered cell keeps its whole layer, and no barrier to getting through that is counted. Against 15 barriers of small molecules on Ru, Rh, Ir and NiAl, derived from measurements (three are those of functionals that match molecular beams, one of them RPBE), the mean absolute error was 0.41 eV (46% of the mean size) in rev-vdW-DF2, 0.50 (55%) in r²SCAN+rVV10, 0.35 (39%) in optB88-vdW and 0.16 (18%) in RPBE. On average rev-vdW-DF2 put the 7 from the gas 0.56 eV (77%) too low, the 5 splittings on the surface 0.29 eV (31%) too low and the 3 recombinations 0.28 eV (22%) too high. In rev-vdW-DF2, 29 differences between them of over 0.2 eV (0.87 on average) were 58% off, and 86% had the right sign. So rev-vdW-DF2 missed our pass mark (0.2 eV and 25%, with differences under 50% off and 85% right in sign). RPBE met it. Trends between faces are barely tested. No measured case had a halogen, a precursor or a large ligand, or was on Mo or a silicide. That check is of clean faces. Among spectators only two values were checked, water's binding among O on Ru and CO's barrier to burning among O on Rh (with 0.44 of a layer, against the measured 0.5), and the mean absolute error was 0.18 eV (20% of the mean size) in rev-vdW-DF2, 0.33 (37%) in r²SCAN+rVV10, 0.18 (21%) in optB88-vdW and 0.27 (30%) in RPBE. These are too few for a pass."], "members": [{"member": "none", "rev-vdW-DF2": -1.25, "r²SCAN+rVV10": -1.34, "optB88-vdW": -1.27, "RPBE": 0.19}, {"member": "(Cp)*, 5 in the cell, or 2.5 a nm² (Cp is cyclopentadienyl, C5H5)", "note": "Its own record lists doubts.", "rev-vdW-DF2": -0.73, "r²SCAN+rVV10": -0.8, "optB88-vdW": -0.86, "RPBE": 1.28}, {"member": "(MeCp)*, 5 in the cell, or 2.5 a nm² (MeCp is methylcyclopentadienyl, C6H7)", "note": "Its own record lists doubts. ", "rev-vdW-DF2": 0.21, "r²SCAN+rVV10": 0.1, "optB88-vdW": 0.12, "RPBE": 2.48}, {"member": "Me-amd*, 5 in the cell, or 2.5 a nm² (Me-amd is N,N'-dimethylacetamidinate, C4H9N2)", "note": "Its own record lists doubts. ", "rev-vdW-DF2": 0.0, "r²SCAN+rVV10": 0.0, "optB88-vdW": -0.18, "RPBE": 1.66}, {"member": "acac*, 5 in the cell, or 2.5 a nm² (acac is acetylacetonate, C5H7O2)", "note": "Its own record lists doubts. ", "rev-vdW-DF2": -0.58, "r²SCAN+rVV10": -0.63, "optB88-vdW": -0.8, "RPBE": 2.15}, {"member": "N(CH3)2*, 4 in the cell, or 3.4 a nm²", "note": "Its own record lists doubts. ", "rev-vdW-DF2": 0.2, "r²SCAN+rVV10": 0.07, "optB88-vdW": 0.08, "RPBE": 2.74}, {"member": "C2H5*, 6 in the cell, or 5.2 a nm²", "note": "Its own record lists doubts. ", "rev-vdW-DF2": 1.34, "r²SCAN+rVV10": 1.27, "optB88-vdW": 1.16, "RPBE": 3.93}, {"member": "I*, 6 in the cell, or 5.2 a nm²", "note": "Its own record lists doubts.", "rev-vdW-DF2": -0.28, "r²SCAN+rVV10": -0.31, "optB88-vdW": -0.47, "RPBE": 1.06}, {"member": "Br*, 8 in the cell, or 6.9 a nm²", "rev-vdW-DF2": 0.51, "r²SCAN+rVV10": 0.34, "optB88-vdW": 0.25, "RPBE": 1.49}, {"member": "Cl*, 8 in the cell, or 6.9 a nm²", "note": "Its own record lists doubts. ", "rev-vdW-DF2": -0.4, "r²SCAN+rVV10": -0.59, "optB88-vdW": -0.53, "RPBE": 1.84}, {"member": "Sc*, 12 in the cell, or 10.3 a nm²", "note": "Its own record lists doubts.", "r²SCAN+rVV10": -2.6, "optB88-vdW": -2.31, "RPBE": -1.36}, {"member": "Al*, 19 in the cell, or 16.4 a nm²", "note": "Its own record lists doubts.", "rev-vdW-DF2": -1.2, "r²SCAN+rVV10": -1.31, "optB88-vdW": -1.23, "RPBE": -0.09}]}]}